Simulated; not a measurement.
{"formula": "Ag2CdSiO4", "space_group": "I-4", "property": "dielectric response", "method": {"name": "r²SCAN perturbation theory, at 0 K", "program": "dft", "known_error": "In our tests against measurements, in r²SCAN, electronic permittivities under 5, in transition metals' compounds, were typically 10% off (4 crystals), and static ones from 20 to 40 were 16% off (20, mostly measured at room temperature)."}, "notes": ["The indices and the reflectance, at normal incidence, hold well below the gap and above the vibrations, and the polarisability is by Clausius and Mossotti's relation. A single permittivity is a mean over directions, and the single index and the reflectance follow from the mean electronic permittivity. The principal indices are listed lowest first, and the birefringence is their spread.", "Tensors have x along a and y in the plane of a and b, and a Born tensor is that of the atom at its site's listed position, with a row for each direction of the field. An element's sites are numbered in the structure's order.", "The listed frequencies are harmonic, at Γ and transverse, with each degenerate set given once. Stability away from Γ wasn't calculated.", "The static permittivity is for a cell that keeps its shape, so it leaves out any part from a piezoelectric strain.", "The remaining notes are on the crystal's structure and ground state.", "r²SCAN puts Cu's and Ag's filled d levels too high, so such a compound's gap is typically 0.8 to 1.5 eV too narrow, and can close."], "caution": "Some of these results are doubtful; see the notes after them.", "values": {"static_permittivity": 30.7, "electronic_permittivity": 4.49, "ionic_permittivity": 26.2, "refractive_index": 2.12, "principal_refractive_indices": [2.092, 2.131, 2.131], "birefringence": 0.039, "reflectance_below_the_gap": 0.129, "electronic_polarisability_Å3_per_formula_unit": 13.6, "static_permittivity_tensor": [[36.7, 0, 0], [0, 36.7, 0], [0, 0, 18.8]], "electronic_permittivity_tensor": [[4.54, 0, 0], [0, 4.54, 0], [0, 0, 4.38]], "born_charges_e": [{"site": "Ag1", "mean": 1.28, "tensor": [[1.65, 0.06, 0], [-0.06, 1.65, 0], [0, 0, 0.55]]}, {"site": "Ag2", "mean": 1.37, "tensor": [[1.16, 0, 0], [0, 1.16, 0], [0, 0, 1.79]]}, {"site": "Cd", "mean": 2.42, "tensor": [[2.63, -0.02, 0], [0.02, 2.63, 0], [0, 0, 1.99]]}, {"site": "Si", "mean": 3.03, "tensor": [[2.85, 0.12, 0], [-0.12, 2.85, 0], [0, 0, 3.38]]}, {"site": "O", "mean": -2.02, "tensor": [[-1.94, 0.15, 0.21], [0.22, -2.21, -0.29], [0.3, -0.3, -1.93]]}], "infrared_active_frequencies_cm-1": [34, 47, 69, 76, 136, 171, 288, 405, 444, 512, 849, 862], "permittivity_that_each_adds": [15.3, 1.12, 1.75, 4.49, 0.32, 1.59, 0.59, 0.02, 0.13, 0.45, 0.19, 0.33], "other_optical_frequencies_cm-1": [296, 394, 812], "highest_polar_longitudinal_frequency_cm-1": 913}, "structure": {"cell": {"a": 5.837, "c": 6.243}, "sites": [["Ag", "2a", 0, 0, 0], ["Ag", "2c", 0, 0.5, 0.25], ["Cd", "2b", 0, 0, 0.5], ["Si", "2d", 0, 0.5, 0.75], ["O", "8g", 0.1512, 0.3277, 0.5978]], "relaxed_in": "r²SCAN", "starting_structure": "a calculated one from the Alexandria database"}, "ground_state": {"method": "r²SCAN", "program": "dft", "energy_above_hull_meV_per_atom": 73, "magnetic_order": "none"}, "notes_on_the_results": {"notes": ["The least direct gap is only 1.06 eV in r²SCAN, whose gaps are usually too narrow, so the electronic permittivity and the figures that follow from it may be too large. In our tests r²SCAN's ε∞ was 7% above measurement in GaAs, but 29% in Cu₂O, whose band edge has d states.", "Of the 26.2 that the ions add to the mean permittivity, 15.3 comes from the vibration at 34 cm⁻¹ (kinetic energy 71% Ag and 18% O) and 4.49 from that at 76 cm⁻¹ (56% O and 36% Ag). The polar vibrations' mean frequency, weighted by what each adds and taken over inverse squares, is 42 cm⁻¹.", "The lowest optical vibration's kinetic energy is 71% Ag and 18% O, and the highest one's 58% O and 42% Si.", "With so narrow a gap the electronic permittivity can be far off."]}, "run_times": {"this_property": ["r²SCAN DFPT Γ-point phonons, permittivity and Born charges with their ground state (8 atoms, 6×6×6 k-mesh, further k-points of its own for the field's response): 36 s on 16 vCPUs (AMD EPYC).", "r²SCAN DFPT Γ-point phonons with their ground state (8 atoms, 864 k-points): 39 s on 16 vCPUs (AMD EPYC).", "Together these used 20 vCPU-minutes."]}}